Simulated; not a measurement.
{"formula": "YMg", "space_group": "Pm-3m", "property": "relaxed structure and ground state", "method": {"name": "B3LYP", "program": "dft", "in_general": "The crystal is relaxed with density functional theory in a plane-wave PAW code, using B3LYP, a hybrid functional that was fitted to molecules, with a fifth of exact exchange, with spin. DFT starts from a learned potential's guess (PET-MAD or PET-OMat) where that lies near the starting structure, and from the starting structure too where the guess goes far. A few collinear magnetic orders are tried wherever a moment survives, and the relaxation keeps the starting symmetry unless such an order lowers it. All this is at 0 K, for perfectly ordered crystals, without zero-point energy, spin–orbit coupling, a Hubbard U or long-range dispersion forces. Here r²SCAN relaxes each crystal first and searches its magnetic orders. B3LYP then relaxes it again on a coarser k-mesh, and its energy is corrected to the usual mesh by the change that r²SCAN shows between the two. In HSE06, where we tested it, that leaves an error of about 2 meV per atom in an insulator, and up to 20 in a metal. Where both functionals give a crystal no moments and a gap of over 0.15 eV, and r²SCAN shows that the coarser mesh displaces its structure, that is corrected in the same way."}, "notes": ["B3LYP began from r²SCAN's result, and ran on a coarser k-mesh. Its energy is corrected to the usual mesh by the change that r²SCAN shows between the two, which in a metal leaves it uncertain by 5 to 20 meV per atom."], "structure": {"cell": {"a": 3.825}, "sites": [["Y", "1a", 0, 0, 0], ["Mg", "1b", 0.5, 0.5, 0.5]], "relaxed_in": "B3LYP", "starting_structure": "a measured one from the Crystallography Open Database", "before_relaxation": {"space_group": "Pm-3m", "cell": {"a": 3.797}, "sites": [["Y", "1a", 0, 0, 0], ["Mg", "1b", 0.5, 0.5, 0.5]]}}, "values": {"volume_Å3_per_atom": 27.97, "density_g_per_cm3": 3.36, "formation_energy_eV_per_atom": -0.13, "band_gap_eV": 0.0, "magnetic_order": "none"}, "measured": ["Measured at an unlisted temperature: a = 3.797 Å (Zanicchi et al., Journal of the Less-Common Metals 142, L31, 1988; COD 1539461). The relaxed volume is 2.2% larger."], "notes_on_the_results": {"notes": ["Relaxed YMg: space group Pm-3m, 2 atoms in the primitive cell, 27.97 Å³ per atom, 3.36 g/cm³", "Neighbours: Y has 8 Mg at 3.31 Å and 6 Y at 3.82 Å. Mg has 8 Y at 3.31 Å [cube]. The shortest Mg–Mg distance is 3.82 Å.", "Formation energy: −0.130 eV per atom, from hcp Y (space group P6_3/mmc, antiferromagnetic in the lowest state that our search found in B3LYP, unlike the real metal) and hcp Mg (space group P6_3/mmc).", "Magnetism: no moments. No lower state with moments came from a search in r²SCAN.", "r²SCAN had relaxed the crystal to 27.76 Å³ per atom.", "Band gap (B3LYP): none, so it is a metal."]}, "run_times": {"this_calculation": ["r²SCAN single point, 11 runs: from 2 s (2 atoms, 11×11×11 k-mesh, light settings) to 5 s (4 atoms, 512 k-points, spin-polarised, light settings) on 4 vCPUs (AMD EPYC), summing to 37 s.", "r²SCAN relaxation, 2 runs (2 atoms): 3 s (13×13×13 k-mesh, 2 steps) and 5 s (4,000 k-points, 4 steps) on 4 vCPUs (AMD EPYC).", "B3LYP relaxation (2 atoms, 864 k-points, 3 steps): 32 s on 16 vCPUs (AMD EPYC).", "Together these used 12 vCPU-minutes."]}}